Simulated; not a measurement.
{"formula": "CaMgSi2O6", "space_group": "C2/c", "property": "lattice thermal conductivity", "of": {"temperature_K": 600}, "method": {"name": "the phonons' Boltzmann equation with three-phonon, four-phonon and isotope scattering, and wave-like tunnelling between branches, on forces from r²SCAN", "program": "The DFT code, phono3py 4.13 and FourPhonon 1.3, with our own scripts for the force constants", "known_error": "In our test of r²SCAN near 300 K on 44 crystals that are bonded in three dimensions, it lay typically 13% above single crystals' measured values and 50% above polycrystals', and one in ten was off by a factor of 2."}, "notes": ["The conductivity is a mean over directions, for the perfect lattice as it is at 0 K, whether or not that survives to this temperature.", "The force constants were fitted to the forces in 70 randomly displaced supercells, with Born charges found by perturbation theory with r²SCAN.", "The strongest bonds set the cubic forces' share, which says little of a loosely held atom.", "The carriers' medians are weighted by the heat that each mode carries, and that of the free path needn't be the product of the other two. These medians follow whichever modes still carry the heat, so more scattering can raise them.", "Branches are counted from the lowest at each wavevector.", "The phonons' mesh has 350 wavevectors, and a listed mode's share of the heat is that of all its equivalent wavevectors together. The modes nearest Γ also stand for the longer waves that the mesh misses, so their shares, and those of the lowest frequencies, depend on the mesh.", "Tunnelling between branches is in the conductivity, and is left out of the shares of the heat and of the medians.", "The grains' walls are taken to scatter every phonon. The values by axis within one grain have the bulk crystal's tunnelling.", "An element's sites are numbered in the order in which the structure lists them.", "Wavevectors q are in the reciprocal axes of the conventional cell.", "The remaining notes are on the crystal's structure and ground state.", "The gap in r²SCAN is typically 20 to 30% too narrow, by our tests."], "caution": "The crystal's structure or ground state is in some doubt; see the notes after the results.", "structure": {"cell": {"a": 9.759, "b": 8.907, "c": 5.26, "beta": 105.98}, "sites": [["Ca", "4e", 0, 0.1993, 0.25], ["Mg", "4e", 0, 0.5913, 0.25], ["Si", "8f", 0.2136, 0.0935, 0.7691], ["O", "8f", 0.1157, 0.4123, 0.1425], ["O", "8f", 0.1382, 0.2505, 0.6798], ["O", "8f", 0.1494, 0.0174, 0.0028]], "relaxed_in": "r²SCAN", "starting_structure": "a measured one from the Crystallography Open Database"}, "values": {"conductivity_W_per_m_K": 4.2, "conductivity_by_axis_W_per_m_K": {"a": 3.6, "b": 3.2, "c": 5.8}, "isotopically_pure_conductivity_W_per_m_K": 4.2, "conductivity_in_100_nm_grains_W_per_m_K": 3.7, "conductivity_by_axis_within_one_100_nm_grain_W_per_m_K": {"a": 3.0, "b": 2.7, "c": 5.2}, "frequency_below_which_heat_is_carried_in_100_nm_grains_cm-1": {"50%": 132, "90%": 499}, "percent_of_heat_by_the_lowest_three_branches_in_100_nm_grains": 49, "lattice_thermal_diffusivity_mm2_per_s": 1.3, "isochoric_heat_capacity_MJ_per_m3_K": 3.3, "heat_carriers": {"median_free_path_nm": 7.0, "median_speed_km_per_s": 3.9, "median_lifetime_ps": 1.9, "percent_of_heat_capacity_that_carries_half_the_heat": 1.2}, "frequency_below_which_heat_is_carried_cm-1": {"50%": 105, "90%": 461}, "percent_of_heat_by_frequency_cm-1": {"0 to 100": 48, "100 to 200": 23, "200 to 300": 12, "300 to 400": 5, "400 to 500": 4, "500 to 600": 3, "600 to 700": 1, "over 700": 5}, "percent_of_heat_by_branch": {"1": 19, "2": 21, "3": 17, "4": 4, "5": 2, "6": 2, "7 to 60": 35}, "modes_that_carry_the_most_heat": [{"branch": 3, "at": "q = (1/5, 0, 0)", "equivalent_wavevectors": 2, "frequency_cm-1": 59, "speed_km_per_s": 8.1, "lifetime_ps": 12, "percent_of_heat": 3.9}, {"branch": 1, "at": "q = (1/5, 1/5, 0)", "equivalent_wavevectors": 4, "frequency_cm-1": 44, "speed_km_per_s": 4.1, "lifetime_ps": 19, "percent_of_heat": 3.0}, {"branch": 2, "at": "q = (0, 1/5, 0)", "equivalent_wavevectors": 2, "frequency_cm-1": 38, "speed_km_per_s": 5.0, "lifetime_ps": 19, "percent_of_heat": 2.6}, {"branch": 3, "at": "q = (0, 1/5, 0)", "equivalent_wavevectors": 2, "frequency_cm-1": 55, "speed_km_per_s": 7.2, "lifetime_ps": 8.1, "percent_of_heat": 2.4}, {"branch": 3, "at": "q = (0, 0, 1/7)", "equivalent_wavevectors": 2, "frequency_cm-1": 85, "speed_km_per_s": 8.4, "lifetime_ps": 4.8, "percent_of_heat": 2.3}, {"branch": 2, "at": "q = (0, 0, 1/7)", "equivalent_wavevectors": 2, "frequency_cm-1": 47, "speed_km_per_s": 4.8, "lifetime_ps": 12, "percent_of_heat": 1.9}, {"branch": 1, "at": "q = (1/5, 0, 0)", "equivalent_wavevectors": 2, "frequency_cm-1": 32, "speed_km_per_s": 5.0, "lifetime_ps": 13, "percent_of_heat": 1.7}, {"branch": 3, "at": "q = (1/5, 1/5, 0)", "equivalent_wavevectors": 4, "frequency_cm-1": 82, "speed_km_per_s": 7.4, "lifetime_ps": 3.0, "percent_of_heat": 1.5}], "heat_capacity_weighted_anharmonic_linewidth_percent_of_frequency": 2.7, "cubic_forces_at_classical_thermal_displacements_percent_of_harmonic": 19, "four_phonon_percent_of_heat_carrying_phonons_scattering": 15, "tunnelling_percent_of_conductivity": 21}, "ground_state": {"method": "r²SCAN", "program": "dft", "energy_above_hull_meV_per_atom": 0, "magnetic_order": "none"}, "notes_on_the_results": {"notes": ["The conductivity would be 15% higher without four-phonon scattering, and unchanged in the relaxation-time approximation.", "Our own correction for the longest sound waves, which phono3py's mesh samples poorly, gives 11% of the conductivity.", "Tunnelling isn't calculated again for the mean values without four-phonon scattering, with one isotope of each element and in grains, but is held at 0.88 W/(m K).", "By the fitted force constants, the lowest optical mode at Γ is 113 cm⁻¹, with 76% of its kinetic energy on Ca, 12% on Si and 11% on O; and the lowest mode of the waves that double the cell, at q = (1/2, 1/2, 0), is 87 cm⁻¹, with 39% of its kinetic energy on Ca, 30% on O (14% on O1 and 12% on O3) and 22% on Si.", "A separate calculation of its harmonic spectrum, by frozen waves, found no imaginary mode at its own wavevectors.", "The remaining notes are on the crystal's structure and ground state.", "Learned potentials relaxed some other structures of this formula and put them higher, and DFT didn't calculate them, so one may still be lower."]}, "run_times": {"this_property": ["Drawing of randomly displaced supercells: 3 s on 4 vCPUs (AMD EPYC).", "r²SCAN single point, 68 runs: from 8 s (60 atoms, 2×2×2 k-mesh) to 22 s (100 atoms, 2×2×2 k-mesh) on 16 vCPUs (AMD EPYC), summing to 14 min.", "r²SCAN single point, 6 runs: from 16 s (60 atoms, 6 k-points) to 21 s (100 atoms, 2 k-points) on 4 vCPUs (AMD EPYC), summing to 1.8 min.", "r²SCAN DFPT permittivity and Born charges with their ground state (20 atoms, 45 k-points, further k-points of its own for the field's response): 10 s on 16 vCPUs (AMD EPYC).", "phono3py and FourPhonon, phonon Boltzmann transport with three-phonon scattering and randomly sampled four-phonon processes, after a fit of force constants to given forces (20 atoms, 350 three-phonon q-points): 5.7 min on 16 vCPUs (Intel Xeon).", "Together these used 5.5 vCPU-hours."]}}